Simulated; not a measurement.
{"formula": "Sn6Se5S", "space_group": "C2/m", "property": "Mössbauer parameters", "of": {"nucleus": "119Sn"}, "method": {"name": "r²SCAN+rVV10", "program": "dft", "known_error": "These runs use's own PAW data, which differ from the ground state's."}, "notes": ["The parameters are for atoms at rest. Velocities are for the γ ray of 23.87 keV. The splitting has the sign of eQVzz, for the excited level's tabulated quadrupole moment Q of −132 mb (Stone, IAEA, INDC(NDS)-0833, 2021). A site's number counts its element's sites in the structure's order.", "The isomer shift is against CaSnO₃ or SnO₂, from the density at the nucleus by a straight line that is fitted to the measured shifts of 27 sites. How well it ranks similar crystals hasn't been tested.", "Spin–orbit coupling is left out, which can move the gradients at and beside Sn. In our tests it moved some heavy elements' by next to nothing, and Bi's in Bi₂Se₃ by over half.", "The remaining notes are on the crystal's structure and ground state.", "The ground state's two gaps alone don't show whether spin–orbit coupling has inverted the bands."], "caution": "The crystal's structure or ground state is in some doubt; see the notes after the results.", "structure": {"cell": {"a": 7.289, "b": 12.637, "c": 7.292, "beta": 109.5}, "sites": [["Sn", "4i", 0.2554, 0, 0.7449], ["Sn", "8j", 0.246, 0.3364, 0.7475], ["Se", "2a", 0, 0, 0], ["Se", "4g", 0, 0.33, 0], ["Se", "4h", 0, 0.1654, 0.5], ["S", "2d", 0, 0.5, 0.5]], "relaxed_in": "r²SCAN+rVV10", "starting_structure": "a calculated one from the Alexandria database"}, "values": {"sites": {"Sn1": {"isomer_shift_mm_per_s": 3.72, "quadrupole_splitting_mm_per_s": -0.22, "Vzz_1e21_V_per_m2": 2.69, "asymmetry": 0.06, "Vzz_axis": "along its bonds to S and Se"}, "Sn2": {"isomer_shift_mm_per_s": 3.71, "quadrupole_splitting_mm_per_s": -0.18, "Vzz_1e21_V_per_m2": 2.13, "asymmetry": 0.24, "Vzz_axis": "along its bonds to S and Se"}}, "mean_isomer_shift_mm_per_s": 3.71}, "ground_state": {"method": "r²SCAN+rVV10", "program": "dft", "energy_above_hull_meV_per_atom": 54, "magnetic_order": "none"}, "notes_on_the_results": {"notes": ["By Löwdin's projections in the DFT code, Sn1's valence shell holds 1.89 s and 1.73 p electrons, of which the p orbital along the axis of Vzz holds 0.56 electrons, and the two across it 0.59 each on average; Sn2's valence shell holds 1.88 s and 1.74 p electrons, of which the p orbital along the axis of Vzz holds 0.57 electrons, and the two across it 0.59 each on average. These counts move charge from anions to cations, so they compare only between sites with like neighbours, and to about 0.03 electron. In our tests an imbalance of under 0.2 electron followed the gradient poorly. In a few test crystals an s electron was worth about +3.6 mm/s of shift, and a p electron −0.4.", "The remaining notes are on the crystal's structure and ground state.", "The ground state's bands, in r²SCAN+rVV10, touch or overlap only slightly, and that functional can close a real gap."]}, "run_times": {"this_property": ["r²SCAN+rVV10 single point with electric field gradients (12 atoms, 600 k-points): 42 s on 16 vCPUs (Intel Xeon).", "r²SCAN+rVV10 single point with electric field gradients on a coarser k-mesh as a check (12 atoms, 288 k-points): 2.2 min on 4 vCPUs (Intel Xeon).", "r²SCAN+rVV10 single point (12 atoms, 5×5×5 k-mesh): 14 s on 16 vCPUs (AMD EPYC).", "Together these used 24 vCPU-minutes."]}}